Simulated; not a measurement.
{"formula": "ZrO2", "space_group": "P2_1/c", "property": "point defect", "of": {"defect": "C on O's site", "site": ["O", "4e", 0.0503, 0.7573, 0.0222]}, "method": {"name": "HSE06 supercell at one k-point, with the atoms held where r²SCAN left them after a search in PBEsol, and corrected for its size", "program": "VASP 6.6.1, with our DFT code for the band gap and the permittivities, and pydefect 0.10.1 for the correction"}, "notes": ["The remaining notes are on the crystal's structure and ground state.", "The gap in r²SCAN is typically 20 to 30% too narrow, by our tests."], "caution": "Some of these results are doubtful; see the notes after them.", "structure": {"cell": {"a": 5.154, "b": 5.226, "c": 5.331, "beta": 99.41}, "sites": [["Zr", "4e", 0.2239, 0.0421, 0.2903], ["O", "4e", 0.0503, 0.7573, 0.0222], ["O", "4e", 0.4311, 0.1671, 0.6554]], "relaxed_in": "r²SCAN", "starting_structure": "a calculated one from the Open Quantum Materials Database"}, "values": {"host_band_gap_eV": 5.21, "stable_charges": null, "transition_levels": [{"charges": "+4/+3", "above_valence_band_eV": 2.49, "below_conduction_band_eV": 2.72}, {"charges": "+3/+1", "above_valence_band_eV": null, "below_conduction_band_eV": null}, {"charges": "+1/0", "above_valence_band_eV": 2.85, "below_conduction_band_eV": 2.35}, {"charges": "0/-2", "above_valence_band_eV": 2.92, "below_conduction_band_eV": 2.29}]}, "ground_state": {"method": "r²SCAN", "program": "our DFT code", "energy_above_hull_meV_per_atom": 0, "magnetic_order": "none"}, "notes_on_the_results": {"notes": ["Charges from +4 to −2 were calculated, in a supercell of 72 atoms whose images lie 9.6 Å apart. There, at one mean-value k-point, away from Γ, VASP relaxed 28 defect structures with PBEsol, and then, with r²SCAN, the best at each charge that the defect held. A relaxation stops, often at its first step in the second functional, once it is predicted to gain under 4 meV more in the first or 8 meV in the second, and that gain is counted. One that runs out of steps may have up to 50 meV left. The size correction (after Kumagai and Oba) uses a static permittivity of 17 to 23 by axis. Of two sites it is on the one that is lowest at a charge of −2, by 0.94 eV in PBEsol. Its other charges were started only there, and on another site its levels may differ.", "VASP then ran HSE06 on seven of the defect's structures and on the perfect cell, with the atoms held. Those are the states that were stable in r²SCAN or might become so, and the hybrid hasn't tested any other charge. The valence-band top is the perfect cell's highest level, moved by r²SCAN's step from its k-point to the true top, and the gap of 5.2 eV is HSE06's by our DFT code.", "The study in r²SCAN has these doubts. The closed shell at a charge of +2 came out unstable beside a stable open one, from whose structure it wasn't started. So a lower form or spin of it may have been missed, and its energy and levels aren't settled. That charge may be the lowest in mid-gap, so the energy there isn't settled. The hybrid ran only on its structures, so a level beside a charge of +2 isn't settled here either.", "As the Fermi level rises through the gap, the defect's charge seems to go from +4 to +3, then +1, then 0, then −2. (+4/+3) lies 2.49 eV above the valence-band top and 2.72 eV below the conduction-band bottom. (+3/+1) isn't settled, and came out 2.84 eV above the valence-band top and 2.37 eV below the conduction-band bottom. It takes more than one electron at once (negative U), and there the charge +2 lies 0.35 eV higher. (+1/0) lies 2.85 eV above the valence-band top and 2.35 eV below the conduction-band bottom. (0/−2) lies 2.92 eV above the valence-band top and 2.29 eV below the conduction-band bottom. It takes more than one electron at once (negative U), and there the charge −1 lies 0.12 eV higher.", "Counting from the valence-band top, the study from r²SCAN's energies, in the same gap, has (+4/+3) at 2.34 eV; (+3/+1) at 2.75 eV; (+1/−1) at 2.80 eV; (−1/−2) at 2.83 eV. Not all of that study's levels are settled.", "At a charge of −2, it has 4 Zr at 2.11 to 2.17 Å and 2 O at 2.65 to 2.69 Å, where O had 4 Zr at 2.15 to 2.27 Å and 2 O at 2.55 to 2.59 Å. At a charge of 0, it has 2 O at 1.50 to 2.70 Å and 4 Zr at 2.15 to 2.28 Å, where O had 4 Zr at 2.15 to 2.27 Å and 2 O at 2.55 to 2.59 Å, and lies 0.3 Å off the site, and one O atom has moved 0.9 Å towards the defect's site. At a charge of +1, with one unpaired electron and 71% of the atoms' spin on one C and one O, it has 2 O at 1.41 to 2.65 Å and 2 Zr at 2.17 to 2.22 Å, where O had 4 Zr at 2.15 to 2.27 Å and 2 O at 2.55 to 2.59 Å (of which 2 Zr are now 2.41 to 2.49 Å away), and lies 0.5 Å off the site. At a charge of +3, with one unpaired electron and 49% of the atoms' spin on one C, it has 2 O at 1.36 to 1.40 Å and 1 Zr at 2.22 Å, where O had 4 Zr at 2.15 to 2.27 Å and 2 O at 2.55 to 2.59 Å (of which 3 Zr are now 2.49 to 3.71 Å away and 2 O are now 3.11 to 3.93 Å away), and lies 1.7 Å off the site. At a charge of +4, it has 3 O at 1.42 to 1.51 Å, where O had 4 Zr at 2.15 to 2.27 Å and 2 O at 2.55 to 2.59 Å (of which 4 Zr are now 2.60 to 4.28 Å away and 2 O are now 2.80 to 3.81 Å away), and lies 1.9 Å off the site.", "No charge more positive than +4 was calculated, though it may reach one, so a level may be missing. Only the nearest neighbours are listed, so longer bonds may be left out.", "HSE06 often makes so wide a gap too narrow, by a few tenths of an eV or, in the widest, by over 2 eV, so levels may lie further from one edge or both than is given, and one just inside the true gap may be missed.", "The remaining notes are on the crystal's structure and ground state.", "The crystal's relaxation moved far from the starting structure."], "on_the_method": {"known_error": "Only two deep acceptors' levels were checked, which were 0.06 and 0.13 eV deeper than measured."}}, "run_times": {"this_property": ["Our DFT code, r²SCAN single point (12 atoms, 72 k-points): 22 s on 4 vCPUs (Intel Xeon).", "Our DFT code, HSE06 single point with band energies (12 atoms, 40 k-points, bands at 3 k-points): 31 s on 16 vCPUs (AMD EPYC).", "Our DFT code, r²SCAN single point with band energies (12 atoms, 126 k-points, bands at 4 k-points): 12 s on 4 vCPUs (Intel Xeon).", "Our DFT code, r²SCAN DFPT Γ-point phonons, permittivity and Born charges with their ground state (12 atoms, 72 k-points, further k-points of its own for the field's response): 23 s on 16 vCPUs (AMD EPYC).", "pydefect, finite-size charge corrections, 36 runs: 2 to 4 s each on 4 vCPUs, summing to 92 s.", "Its runs, timed or not, include those on the perfect crystal, and the semilocal search for the defect's structures."]}}